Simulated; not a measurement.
{"formula": "CoRhNbO6", "space_group": "P4_2nm", "property": "magnetocrystalline anisotropy and orbital moments", "method": {"name": "r²SCAN with spin–orbit coupling, by second variation with a local stand-in for r²SCAN's exchange–correlation kernel in the spins' response", "program": "dft", "known_error": "On 20 ferromagnetic metals in our tests, given their measured structures and orders, it had the measured easy direction for 15 and the anisotropy constant within a factor of two for 10, but another order can reverse its sign."}, "notes": ["These values belong to the calculated collinear order, which may well not be the real one, and another order would have others.", "The finest k-mesh has 1,728 points, with 109 empty bands and a smearing of 0.1 eV.", "An element's sites are numbered as they come in the structure.", "The remaining notes are on the crystal's structure and ground state.", "r²SCAN+U can choose the wrong magnetic order, or give one to a crystal that really has none."], "caution": "The crystal's structure or ground state is in some doubt; see the notes after the results.", "values": {"anisotropy_constant_MJ_per_m3": null}, "structure": {"cell": {"a": 4.567, "c": 8.885}, "sites": [["Co", "2a", 0, 0, 0], ["Rh", "2a", 0, 0, 0.3366], ["Nb", "2a", 0, 0, 0.6595], ["O", "4c", 0.1905, 0.1905, 0.1635], ["O", "4c", 0.1945, 0.1945, 0.8368], ["O", "4c", 0.2109, 0.2109, 0.5063]], "relaxed_in": "r²SCAN+U (U = 2.3 eV on Co)", "starting_structure": "a calculated one from the Alexandria database"}, "ground_state": {"method": "r²SCAN+U", "program": "dft", "energy_above_hull_meV_per_atom": 80, "magnetic_order": "ferromagnetic"}, "notes_on_the_results": {"notes": ["None of the figures below is given as a value, since it is an oxide or a halide that comes out as a metal, which is often false and then spoils the anisotropy.", "Spin–orbit coupling is added to the collinear state by second variation. In r²SCAN the spin moments within atomic spheres are Co 0.19, Rh 0.35, O1 0.07, O2 0.08, O3 0.04 μB. This calculation leaves out the U, so its moments and gap differ from the ground state's. The net spin moment gives μ₀M = 0.13 T.", "The easy axis comes out as c. Spins at right angles to it, along a, cost 0.175 meV per magnetic atom more, so K = 0.303 MJ/m³, to within about 0.038 from the k-points and their smearing.", "Orbital moments within atomic spheres, in second variation, with the spins along c and then along a, and positive where parallel to the atom's spin: Co 0.023 and 0.017; Rh 0.036 and 0.029; O1 0.004 and 0.001; O2 0.004 and 0.003; O3 0.003 and 0.001 μB.", "The remaining notes are on the crystal's structure and ground state.", "The crystal comes out as a metal with its U, which suits insulators: a U favours moments, and an order of charges or orbitals that would open a gap can be missed.", "The ground state leaves out spin–orbit coupling, which is strong on Rh, and can change or remove the moments, and with them the order and any gap."]}, "run_times": {"this_property": ["r²SCAN single point with force-theorem magnetic anisotropy, 2 runs (18 atoms, 216 k-points, spin-polarised): 54 s and 4.0 min (1,728-point k-mesh for the non-self-consistent bands) on 16 vCPUs.", "pymatgen, Ewald sums of magnetic dipoles: 1 s on 4 vCPUs (AMD EPYC).", "Together these used 79 vCPU-minutes."]}}